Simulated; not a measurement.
{"formula": "Gd2Si2O7", "space_group": "P-1", "property": "band gap", "method": {"name": "HSE06, without phonons or spin–orbit coupling", "program": "dft"}, "notes": ["The least direct gap is taken within one spin.", "HSE06 with spin–orbit coupling isn't set up here for magnets.", "Coordinates of k are in the reciprocal axes of the conventional cell.", "The remaining notes are on the crystal's structure and ground state.", "r²SCAN can choose the wrong magnetic order, or give one to a crystal that really has none."], "caution": "The crystal's structure or ground state is in some doubt; see the notes after the results.", "structure": {"cell": {"a": 6.679, "b": 6.713, "c": 12.137, "alpha": 94.05, "beta": 90.74, "gamma": 91.53}, "sites": [["Gd", "2i", 0.0518, 0.3267, 0.1165], ["Gd", "2i", 0.118, 0.0873, 0.3598], ["Gd", "2i", 0.3317, 0.8254, 0.1068], ["Gd", "2i", 0.3659, 0.2313, 0.6312], ["Si", "2i", 0.1476, 0.6244, 0.3839], ["Si", "2i", 0.1528, 0.151, 0.8834], ["Si", "2i", 0.3754, 0.7308, 0.5955], ["Si", "2i", 0.4883, 0.67, 0.8248], ["O", "2i", 0.0007, 0.6667, 0.0819], ["O", "2i", 0.0025, 0.9904, 0.8149], ["O", "2i", 0.0328, 0.2322, 0.5721], ["O", "2i", 0.0773, 0.419, 0.3164], ["O", "2i", 0.2276, 0.91, 0.6215], ["O", "2i", 0.2329, 0.0869, 0.0016], ["O", "2i", 0.2894, 0.7759, 0.3157], ["O", "2i", 0.2888, 0.5757, 0.493], ["O", "2i", 0.3028, 0.7101, 0.9059], ["O", "2i", 0.3431, 0.2142, 0.8127], ["O", "2i", 0.3588, 0.4867, 0.1277], ["O", "2i", 0.3784, 0.1376, 0.2093], ["O", "2i", 0.3991, 0.5801, 0.6968], ["O", "2i", 0.4168, 0.173, 0.4453]], "relaxed_in": "r²SCAN", "starting_structure": "a measured one from the Crystallography Open Database"}, "values": {"band_gap_eV": 6.41, "gap_type": "indirect", "valence_top_at": "zone-boundary point k = (0, 0.5, −0.5)", "conduction_bottom_at": "Γ", "least_direct_gap_eV": 6.5, "least_direct_gap_at": "Γ", "band_gap_with_spin_orbit_eV": null}, "ground_state": {"method": "r²SCAN", "program": "dft", "energy_above_hull_meV_per_atom": 0, "band_gap_eV": 4.38, "magnetic_order": "ferrimagnetic", "kind_of_order_is_decided_in_this_method": false}, "notes_on_the_results": {"notes": ["Both edges belong to the spin of the positive moments.", "The remaining notes are on the crystal's structure and ground state.", "The magnetic order is undecided, since the lowest states are too close to rank with confidence. Its opposed Gd moments are equal, as in an antiferromagnet, and it counts as ferrimagnetic only because no symmetry relates their sites."], "on_the_method": {"known_error": "In our tests on 19 crystals other than halides to which it gave over 6 eV, HSE06 missed the measured gap, mostly an edge of absorption, by 0.65 eV on average, and was usually too narrow."}}, "run_times": {"this_property": ["HSE06 single point with band energies (44 atoms, 12 k-points, bands at 2 k-points, spin-polarised): 57 s on 32 vCPUs (AMD EPYC)."]}}